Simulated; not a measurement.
{"film": "amorphous Sn–Zn oxide (Sn:Zn = 1:2)", "defect": "one added H", "series": "Added H atoms in amorphous Sn–Zn oxide (Sn:Zn = 1:2), from site to site", "method": "Plane-wave PAW DFT in our DFT code, at the one k-point (¼, ¼, ¼) and at the film's own fixed lattice. r²SCAN found the structures, with the middle of a smooth cutoff at 330 eV in the searches and then at 540 eV. HSE06, DD-PBE0 and HISS are single points at those structures, at 510 eV. DD-PBE0 has 1/ε∞ = 0.269 of exact exchange, by the film's calculated ε∞, and HISS is a double range-separated hybrid. An even number of electrons was relaxed without spin, and then tested for a lower magnetic state in r²SCAN, but in the hybrids only at saddles with a narrow gap. \"HSE06, relaxed\" is no single point, but has each structure converged again in HSE06. At each charge DFT relaxed starting structures about the site, and for a full shell that stayed there a learned potential proposed more. The lowest form at the site was taken, which needn't be the lowest in the cell. Where hops were searched, it then settled, step by step, into any lower minimum that it reaches with its electrons kept, either over less than 0.2 eV or, if that minimum is no hop away, by a way no higher than its lowest hop. Values are for the settled form unless they say otherwise. H was searched throughout one sphere, of radius 3.5 Å about an O, so its forms lie at different places. At +1 it's a hydroxyl. At −1 it was searched as H⁻ on metal, and separately as a hydroxyl beside two electrons that metals trap within 4.2 Å of the H, and a level takes the lower of those in each method unless it says otherwise. That second search mostly began by drawing two metals together as the O between them made way, or by making room for a lone pair on any Sn, Sb or Ge. It had no learned potential, hops or settling, so how fast its form arises is unknown, and charge 0 wasn't started from it. A hop moves an O or H by over 1.5 Å to another site, or changes what an H is bonded to. It keeps any trapped electrons at every minimum and saddle on its way, and in r²SCAN has a barrier back of at least 0.15 eV. Its barrier is r²SCAN's highest saddle over the start, with no zero-point energy or correction for images. Where it has several, those within 0.1 eV of that one were tested too, and some lower ones, as where its prefactor is large. Its rate adds the waiting time over any of them that lengthens the wait by a quarter or more in some method. An untested one may still be the slowest. A rate is along that one way, and counts no time in any minimum but the start. A hop's end may fall further. A single hop may be undone, so these aren't the activation energies of diffusion. Climbing-image nudged elastic bands (NEBs) ran towards the likeliest neighbouring minima. A saddle was sought at each hump, and any that converged was relaxed down both sides, until saddles, or NEBs with no hump, joined the two ends, or a few rounds had run. The lowest hops found are given, with each sort of end in turn. Rates are from harmonic transition-state theory with quantum modes and no thermal expansion, times Skodje and Truhlar's tunnelling factor for a parabolic barrier. A prefactor is one saddle's rate divided by exp(−barrier/kT), so it includes the zero-point energy, which the barrier leaves out. Every method's rate has r²SCAN's prefactor, in which any other mode within 15 cm⁻¹ of zero counts as 15. The modes are the whole cell's, at the lower cutoff. Structures and charges are r²SCAN's. A metal counts as bonded to O and to H within 2.6 and 2.35 Å for Sn and 2.5 and 2.25 Å for Zn. A bond to O is broken or made if it passes that by 0.15 Å on both sides. Coordinates are in Å from the O, the vacant site, the H or the middle of two H.", "film's_making": "The film is modelled by 6 cubic and periodic cells of 154 atoms, with no surface and no hydrogen of their own. They're fully oxidised (Sn at +4, Zn at +2), so no cation dopes them, and they have no carriers. A learned potential cooled each from a melt, at 30 K/ps from 1,900 to 700 K, at no pressure. Its cations began mixed at random, and cells so small can't show whether they would separate. 1 more of this film's cells was dropped for beginning to crystallise. r²SCAN relaxed the cells to zero pressure, though a cube keeps a shear stress, mostly of 1 to 2 GPa, and aged them: it put a vacancy (neutral, and +2) or a proton at each O, or a hydride beside each metal atom, relaxed, undid that and relaxed again, and kept forms that were over 0.04 eV lower with no O–O or metal–metal bond. A wider search can still find lower ones. A sputtered or ALD film isn't made so, and its structure may differ.", "known_errors": "A random sample of defects was repeated, across some tens of amorphous oxides of In or Sn with various other cations. At the same structures, 55 r²SCAN barriers differed in VASP by 0.04 eV (root mean square; 5% of their mean). Against the RPA at the same structures, 227 barriers differed by 14% of their mean in r²SCAN, 8% in HSE06, 7% in DD-PBE0 and 18% in HISS (root mean squares). On average r²SCAN's were 7% lower, and HISS's 7% higher. The following tests are of the same methods in amorphous In–Ga–Zn oxides, and not in this film. At 34 sites r²SCAN's search was repeated with twice the effort and another seed. Of their 50 lowest barriers, 37 stayed within 0.05 eV. The rest moved by a median of 24%, and three several-fold, mostly as the defect began in another form. At the full cutoff and with opposite finite differences, 12 hops' r²SCAN prefactors moved by 0.08 of a decade (root mean square; 20%), but the harmonic approximation itself wasn't tested. Converged again in cells eight times as large, in r²SCAN at the lower cutoff, 61 barriers moved by 0.10 eV (root mean square; 12% of their mean), and most where the defect rearranges the film widely. Nine more had saddles whose filled level lay over r²SCAN's conduction edge or within 0.3 eV of it, and at least four of those ionised. Even with their electrons kept at the defect, the nine fell by 25% on average (17% in HSE06 at those structures), and two by over 75%. ", "lab_check": "Nothing that this method gives for defects in this film has been checked against measurements. Against six measured amorphous oxides with Sn or Mg, HSE06's gaps were on average 31% too narrow, and HISS's and DD-PBE0's 12 and 15% off (root mean squares). What follows is of the same method in oxides of In, Ga and Zn alone. We found no measurement of single hops in a film, or of H⁻'s, so only H⁺'s long-range diffusion was tested. For H⁺ in crystalline In₂O₃, HSE06's diffusivity at 450 °C was 6 times the measured one, within our bar of 30 times, but its activation energy was 44% (0.21 eV) too high, which misses our bar of 25%. In amorphous InGaZnO₄, HSE06's diffusivity (a geometric mean of eight cells) was off from four measured ones by a factor of 12 (from the logarithms' root mean square), within the bar of 30, being about 12 times too low at 100 °C and 19 times too high at 400. Its activation energy was 54% (0.44 eV) over the slope through those four, which misses the bar of 25%, and the other methods' were 46 to 68% over. The search was widened after the first comparison, in which HSE06 had a factor of 14 and 61%. The four are from one study, by way of a later paper's figure, of films rich in H whose ratio we took to be 1:1:1, and don't lie on one line: deuterium's slope up to 200 °C is 0.89 eV, and H's from 300 °C is 1.29. In crystalline ZnO, where we set no bar as measured slopes disagree, HSE06's diffusivity at 300 °C was about 85 times two measured ones, which traps may lower. Models of films' anneals and transistors' drift that were built on like calculations have missed their tests against measurements.", "cell": {"atoms": "Sn22 Zn44 O88", "side_Å": 12.32, "film's_density_g/cm³": 5.98}, "site": "cell 4, site 112, an O that was chosen at random, apart from its cell's others", "charges": [{"charge": "+1", "start": {"hydrogen_is": "a hydroxyl", "hydrogen": [{"nearest_O_Å": 1.028, "next_O_Å": 1.46, "between_those_O_Å": 2.45, "nearest_O's_metals": "Zn at 2.03 Å (5 O), Zn at 2.05 Å (4 O), Sn at 2.25 Å (6 O)", "Bader_charge_e": 0.63}]}, "search": "18 relaxations at neighbouring places, 38 NEBs and 44 saddles, after pooling with another search in this cell", "hops": [{"hop": "the proton moves to another O", "saddles_on_the_way": 3, "at_the_highest": "a rearrangement on the way", "H_moves_Å": [2.45], "film's_change": {"furthest_move": "Zn by 1.53 Å", "move_over_0.5_Å": "4 Zn and 3 O", "bonds_broken": "1 Sn–O and 6 Zn–O", "bonds_made": "1 Sn–O and 6 Zn–O"}, "saddle": {"its_unstable_mode_moves_most": "Zn", "hydrogen": [{"nearest_O_Å": 0.977, "next_O_Å": 1.82, "between_those_O_Å": 2.67, "nearest_O's_metals": "Zn at 1.92 Å (3 O), Zn at 2.05 Å (4 O), Zn at 2.09 Å (5 O)", "Bader_charge_e": 0.59}], "atoms_within_3.5_Å_of_the_moving_H_xyz": "H 0.00 0.00 0.00; O 0.38 0.78 -0.46; O -1.25 -0.55 1.20; Zn -1.19 1.77 0.02; Zn 2.28 0.49 0.26; O 1.78 -1.34 0.76; O 0.56 -1.38 -2.16; Zn -0.07 0.96 -2.49; O -1.89 0.24 -1.94; Sn -1.33 -1.75 -1.67; Sn 0.05 -2.15 1.74; O -0.40 -2.96 -0.19; Zn 1.58 -2.40 -0.87; O 2.17 1.24 2.06; O -0.04 3.23 0.65; Zn -1.44 0.37 3.03; Zn -3.09 -1.12 0.99; O 2.71 1.89 -1.12", "imaginary_wavenumber_cm⁻¹": 69}, "end": {"hydrogen_is": "a hydroxyl", "hydrogen": [{"nearest_O_Å": 1.041, "next_O_Å": 1.51, "between_those_O_Å": 2.53, "nearest_O's_metals": "Zn at 2.00 Å (4 O), Zn at 2.09 Å (5 O), Sn at 2.10 Å (5 O)", "Bader_charge_e": 0.62}]}, "end_over_the_start_eV": {"r²SCAN": 0.39, "HSE06": 0.42, "DD-PBE0": 0.43, "HISS": 0.43}, "barrier_eV": {"r²SCAN": 0.66, "HSE06": 0.71, "DD-PBE0": 0.7, "HISS": 0.67, "HSE06, relaxed": 0.72}, "barrier's_range_across_methods": {"eV": 0.06, "percent_of_their_mean": 9}, "zero-point_change_eV": -0.01, "other_saddles_that_slow_it": [{"over_r²SCAN's_highest_eV": {"r²SCAN": -0.04, "HSE06": -0.07, "DD-PBE0": -0.07, "HISS": -0.08}, "imaginary_wavenumber_cm⁻¹": 80, "zero-point_change_eV": 0.0, "prefactor_THz": {"100 °C": 5.8, "250 °C": 6.8, "400 °C": 7.5}}], "rates": {"100 °C": {"prefactor_THz": 9.6, "log10_of_the_rate_per_second": {"r²SCAN": 3.9, "HSE06": 3.4, "DD-PBE0": 3.4, "HISS": 3.8, "HSE06, relaxed": 3.2}, "range_in_decades": 0.7, "H's_rate_over_D's": 0.8}, "250 °C": {"prefactor_THz": 12.0, "log10_of_the_rate_per_second": {"r²SCAN": 6.5, "HSE06": 6.1, "DD-PBE0": 6.2, "HISS": 6.5, "HSE06, relaxed": 6.0}, "range_in_decades": 0.5, "H's_rate_over_D's": 0.9}, "400 °C": {"prefactor_THz": 13.0, "log10_of_the_rate_per_second": {"r²SCAN": 7.9, "HSE06": 7.7, "DD-PBE0": 7.7, "HISS": 7.9, "HSE06, relaxed": 7.6}, "range_in_decades": 0.3, "H's_rate_over_D's": 0.9}}, "notes": ["At the end, relaxing in HSE06 led to another structure, with a move of 0.4 Å, so that has no value.", "Its rates, and H's over D's (in r²SCAN), count the other saddle given too, while the barrier and the prefactor beside them are those of r²SCAN's highest alone. A height over it is from single points at both saddles, as the search left them, with spin tested only at a narrow gap. Relaxed HSE06 takes HSE06's."]}, {"hop": "the proton moves to another O", "saddles_on_the_way": 3, "H_moves_Å": [3.85], "film's_change": {"furthest_move": "Zn by 1.64 Å", "move_over_0.5_Å": "3 Zn and 1 O", "bonds_broken": "1 Sn–O and 5 Zn–O", "bonds_made": "1 Sn–O and 5 Zn–O"}, "saddle": {"its_unstable_mode_moves_most": "H", "hydrogen": [{"nearest_O_Å": 0.981, "next_O_Å": 1.83, "between_those_O_Å": 2.65, "nearest_O's_metals": "Zn at 2.02 Å (5 O), Sn at 2.13 Å (5 O)", "Bader_charge_e": 0.56}], "atoms_within_3.5_Å_of_the_moving_H_xyz": "H 0.00 0.00 0.00; O -0.37 -0.40 -0.82; O 1.60 0.64 0.62; Zn 1.12 0.75 -1.55; Zn 0.19 0.92 1.93; Sn 0.07 -2.40 -0.24; O -1.46 1.67 1.19; O 0.02 -0.92 2.72; O -1.70 -2.29 0.61; Sn -2.85 0.64 0.21; O 1.97 -2.15 -0.68; O 1.39 2.70 -1.08; O -2.80 0.91 -1.79; Zn -1.80 -1.61 2.49", "imaginary_wavenumber_cm⁻¹": 116}, "end": {"hydrogen_is": "a hydroxyl", "hydrogen": [{"nearest_O_Å": 0.984, "next_O_Å": 1.76, "between_those_O_Å": 2.72, "nearest_O's_metals": "Zn at 1.94 Å (4 O), Sn at 2.08 Å (5 O)", "Bader_charge_e": 0.62}]}, "end_over_the_start_eV": {"r²SCAN": 0.17, "HSE06": 0.15, "DD-PBE0": 0.14, "HISS": 0.02, "HSE06, relaxed": 0.16}, "barrier_eV": {"r²SCAN": 0.85, "HSE06": 0.87, "DD-PBE0": 0.87, "HISS": 0.84, "HSE06, relaxed": 0.88}, "barrier's_range_across_methods": {"eV": 0.04, "percent_of_their_mean": 5}, "zero-point_change_eV": 0.0, "rates": {"100 °C": {"prefactor_THz": 5.4, "log10_of_the_rate_per_second": {"r²SCAN": 1.3, "HSE06": 0.9, "DD-PBE0": 1.0, "HISS": 1.4, "HSE06, relaxed": 0.9}, "range_in_decades": 0.6, "H's_rate_over_D's": 0.9}, "250 °C": {"prefactor_THz": 6.5, "log10_of_the_rate_per_second": {"r²SCAN": 4.7, "HSE06": 4.4, "DD-PBE0": 4.4, "HISS": 4.8, "HSE06, relaxed": 4.4}, "range_in_decades": 0.4, "H's_rate_over_D's": 0.9}, "400 °C": {"prefactor_THz": 7.5, "log10_of_the_rate_per_second": {"r²SCAN": 6.5, "HSE06": 6.3, "DD-PBE0": 6.4, "HISS": 6.6, "HSE06, relaxed": 6.3}, "range_in_decades": 0.3, "H's_rate_over_D's": 0.9}}}, {"hop": "the proton moves to another O", "saddles_on_the_way": 4, "H_moves_Å": [2.59], "film's_change": {"furthest_move": "Zn by 1.61 Å", "move_over_0.5_Å": "4 Zn and 2 O", "bonds_broken": "1 Sn–O and 5 Zn–O", "bonds_made": "2 Sn–O and 5 Zn–O"}, "saddle": {"its_unstable_mode_moves_most": "H", "hydrogen": [{"nearest_O_Å": 1.203, "next_O_Å": 1.23, "between_those_O_Å": 2.42, "nearest_O's_metals": "Zn at 1.93 Å (5 O), Zn at 1.99 Å (4 O), Zn at 2.01 Å (4 O)", "Bader_charge_e": 0.61}], "atoms_within_3.5_Å_of_the_moving_H_xyz": "H 0.00 0.00 0.00; O 0.61 0.17 1.02; O -0.43 -0.01 -1.15; Zn 1.35 -1.00 -1.36; Zn -0.23 1.96 1.15; O 0.53 -2.46 -0.30; Zn -2.36 0.16 -1.08; O -1.46 2.17 -0.40; Sn 0.03 1.97 -1.80; O 1.18 2.51 -0.19; Zn 2.58 0.58 1.04; Zn 0.67 -0.94 2.60; O 1.53 0.75 -2.47; O -2.59 -1.52 0.15; O -1.17 -1.97 2.33; Sn -1.25 -3.15 0.68; Zn -2.75 -0.65 2.01; O 3.39 -0.08 -0.72", "imaginary_wavenumber_cm⁻¹": 762}, "end": {"hydrogen_is": "a hydroxyl", "hydrogen": [{"nearest_O_Å": 0.977, "next_O_Å": 1.83, "between_those_O_Å": 2.75, "nearest_O's_metals": "Zn at 1.99 Å (5 O), Zn at 2.02 Å (4 O), Zn at 2.08 Å (4 O)", "Bader_charge_e": 0.6}]}, "end_over_the_start_eV": {"r²SCAN": 0.45, "HSE06": 0.53, "DD-PBE0": 0.54, "HISS": 0.55, "HSE06, relaxed": 0.55}, "barrier_eV": {"r²SCAN": 0.95, "HSE06": 1.03, "DD-PBE0": 1.04, "HISS": 1.11, "HSE06, relaxed": 1.03}, "barrier's_range_across_methods": {"eV": 0.16, "percent_of_their_mean": 16}, "zero-point_change_eV": -0.13, "other_saddles_that_slow_it": [{"over_r²SCAN's_highest_eV": {"r²SCAN": -0.19, "HSE06": -0.18, "DD-PBE0": -0.19, "HISS": -0.21}, "imaginary_wavenumber_cm⁻¹": 134, "zero-point_change_eV": -0.04, "prefactor_THz": {"100 °C": 16.0, "250 °C": 18.0, "400 °C": 20.0}}], "rates": {"100 °C": {"prefactor_THz": 520.0, "log10_of_the_rate_per_second": {"r²SCAN": 1.9, "HSE06": 0.8, "DD-PBE0": 0.6, "HISS": -0.2, "HSE06, relaxed": 0.7}, "range_in_decades": 2.1, "H's_rate_over_D's": 2.9}, "250 °C": {"prefactor_THz": 190.0, "log10_of_the_rate_per_second": {"r²SCAN": 5.1, "HSE06": 4.3, "DD-PBE0": 4.2, "HISS": 3.6, "HSE06, relaxed": 4.2}, "range_in_decades": 1.5, "H's_rate_over_D's": 2.1}, "400 °C": {"prefactor_THz": 120.0, "log10_of_the_rate_per_second": {"r²SCAN": 6.9, "HSE06": 6.3, "DD-PBE0": 6.2, "HISS": 5.7, "HSE06, relaxed": 6.2}, "range_in_decades": 1.2, "H's_rate_over_D's": 1.7}}, "notes": ["Its rates, and H's over D's (in r²SCAN), count the other saddle given too, while the barrier and the prefactor beside them are those of r²SCAN's highest alone. A height over it is from single points at both saddles, as the search left them, with spin tested only at a narrow gap. Relaxed HSE06 takes HSE06's."]}]}, {"charge": "−1", "start": {"hydrogen_is": "H on metal", "hydrogen": [{"nearest_O_Å": 2.567, "its_metals": "Zn at 1.76 Å (3 O), Zn at 1.77 Å (4 O), Zn at 2.05 Å (4 O)", "Bader_charge_e": -0.47}]}, "search": "43 relaxations at neighbouring places, 22 NEBs and 27 saddles", "ionising": "It can give electrons to the conduction band, as it becomes a hydroxyl. In r²SCAN the lowest such way found has its top 1.29 eV over the start. That is only an upper bound, and has no rate, since the band lies well over its true edge at this k-point.", "hops": [{"hop": "H moves among the metals", "saddles_on_the_way": 3, "H_moves_Å": [3.76], "film's_change": {"furthest_move": "Zn by 1.24 Å", "move_over_0.5_Å": "1 Zn and 1 O", "bonds_broken": "2 Zn–O", "bonds_made": "3 Zn–O"}, "saddle": {"its_unstable_mode_moves_most": "H", "hydrogen": [{"nearest_O_Å": 2.204, "its_metals": "Zn at 1.94 Å (4 O), Sn at 1.94 Å (6 O), Zn at 1.96 Å (5 O), Zn at 2.22 Å (4 O)", "Bader_charge_e": -0.47}], "atoms_within_3.5_Å_of_the_moving_H_xyz": "H 0.00 0.00 0.00; Zn -1.41 -0.79 -1.07; Sn 1.68 -0.95 -0.20; Zn 0.06 1.81 -0.76; O 0.01 -2.13 -0.57; Zn 0.25 0.52 2.15; O -0.73 1.86 1.08; O 1.93 1.15 -0.49; O 1.45 -1.03 1.99; O -1.53 1.28 -1.87; O -2.85 -0.07 0.00; Sn -2.60 1.28 1.44; O -1.64 0.00 2.88; O 2.12 -1.10 -2.32", "imaginary_wavenumber_cm⁻¹": 154}, "end": {"hydrogen_is": "H on metal", "hydrogen": [{"nearest_O_Å": 2.425, "its_metals": "Zn at 1.60 Å (3 O), Zn at 1.77 Å (5 O)", "Bader_charge_e": -0.44}]}, "end_over_the_start_eV": {"r²SCAN": 1.0, "HSE06": 1.09, "DD-PBE0": 1.1, "HISS": 1.2, "HSE06, relaxed": 1.09}, "barrier_eV": {"r²SCAN": 1.29, "HSE06": 1.35, "DD-PBE0": 1.37, "HISS": 1.52, "HSE06, relaxed": 1.36}, "barrier's_range_across_methods": {"eV": 0.23, "percent_of_their_mean": 17}, "zero-point_change_eV": -0.05, "other_saddles_that_slow_it": [{"over_r²SCAN's_highest_eV": {"r²SCAN": -0.02, "HSE06": -0.04, "DD-PBE0": -0.04, "HISS": -0.07}, "imaginary_wavenumber_cm⁻¹": 132, "zero-point_change_eV": -0.04, "prefactor_THz": {"100 °C": 29.0, "250 °C": 26.0, "400 °C": 25.0}}], "rates": {"100 °C": {"prefactor_THz": 72.0, "log10_of_the_rate_per_second": {"r²SCAN": -3.8, "HSE06": -4.6, "DD-PBE0": -4.9, "HISS": -6.8, "HSE06, relaxed": -4.7}, "range_in_decades": 2.9, "H's_rate_over_D's": 1.1}, "250 °C": {"prefactor_THz": 64.0, "log10_of_the_rate_per_second": {"r²SCAN": 1.0, "HSE06": 0.5, "DD-PBE0": 0.3, "HISS": -1.0, "HSE06, relaxed": 0.4}, "range_in_decades": 2.1, "H's_rate_over_D's": 1.1}, "400 °C": {"prefactor_THz": 61.0, "log10_of_the_rate_per_second": {"r²SCAN": 3.7, "HSE06": 3.3, "DD-PBE0": 3.2, "HISS": 2.2, "HSE06, relaxed": 3.3}, "range_in_decades": 1.6, "H's_rate_over_D's": 1.1}}, "notes": ["Its rates, and H's over D's (in r²SCAN), count the other saddle given too, while the barrier and the prefactor beside them are those of r²SCAN's highest alone. A height over it is from single points at both saddles, as the search left them, with spin tested only at a narrow gap. Relaxed HSE06 takes HSE06's."]}, {"hop": "H moves among the metals", "saddles_on_the_way": 3, "H_moves_Å": [5.01], "film's_change": {"furthest_move": "Zn by 1.45 Å", "move_over_0.5_Å": "3 Zn", "bonds_broken": "4 Zn–O", "bonds_made": "4 Zn–O"}, "saddle": {"its_unstable_mode_moves_most": "H", "hydrogen": [{"nearest_O_Å": 1.991, "its_metals": "Zn at 1.53 Å (4 O), Sn at 2.05 Å (6 O), Zn at 2.09 Å (4 O)", "Bader_charge_e": -0.42}], "atoms_within_3.5_Å_of_the_moving_H_xyz": "H 0.00 0.00 0.00; Zn -1.09 -0.13 1.06; O 0.67 0.49 -1.81; Sn 0.56 -1.54 -1.22; Zn 1.74 1.12 -0.29; O 0.36 -2.05 0.90; O -2.13 1.14 -0.22; O 1.81 0.70 1.62; Zn -1.18 1.19 -1.96; O 2.44 -1.00 -0.39; O -0.81 0.90 2.72; O -1.26 -2.22 -1.72; Sn 2.21 -1.38 1.72; O -2.90 -0.68 1.73", "imaginary_wavenumber_cm⁻¹": 118}, "end": {"hydrogen_is": "H on metal", "hydrogen": [{"nearest_O_Å": 2.362, "its_metals": "Zn at 1.60 Å (3 O), Zn at 1.70 Å (4 O)", "Bader_charge_e": -0.42}]}, "end_over_the_start_eV": {"r²SCAN": 0.51, "HSE06": 0.55, "DD-PBE0": 0.55, "HISS": 0.57, "HSE06, relaxed": 0.55}, "barrier_eV": {"r²SCAN": 1.62, "HSE06": 1.65, "DD-PBE0": 1.67, "HISS": 1.74, "HSE06, relaxed": 1.66}, "barrier's_range_across_methods": {"eV": 0.12, "percent_of_their_mean": 7}, "zero-point_change_eV": 0.01, "rates": {"100 °C": {"prefactor_THz": 6.3, "log10_of_the_rate_per_second": {"r²SCAN": -9.1, "HSE06": -9.5, "DD-PBE0": -9.7, "HISS": -10.8, "HSE06, relaxed": -9.6}, "range_in_decades": 1.7, "H's_rate_over_D's": 0.8}, "250 °C": {"prefactor_THz": 8.3, "log10_of_the_rate_per_second": {"r²SCAN": -2.7, "HSE06": -3.0, "DD-PBE0": -3.1, "HISS": -3.9, "HSE06, relaxed": -3.1}, "range_in_decades": 1.2, "H's_rate_over_D's": 0.9}, "400 °C": {"prefactor_THz": 9.6, "log10_of_the_rate_per_second": {"r²SCAN": 0.9, "HSE06": 0.6, "DD-PBE0": 0.5, "HISS": -0.1, "HSE06, relaxed": 0.6}, "range_in_decades": 0.9, "H's_rate_over_D's": 1.0}}}], "notes": ["The search ended while the defect was still finding lower forms, so few of this one's hops were tried."]}], "note_on_the_runs": "A run of rough relaxations has up to four, with the time of all and the steps of the longest.", "run_times": ["rough r²SCAN relaxations of a search, in our DFT code, 18 runs (155 atoms): 146 to 1,572 s each on 4 vCPUs (AMD EPYC, AMD EPYC 9755, Intel Xeon).", "rough r²SCAN bands, with their saddles and descents, in our DFT code, 60 runs (155 atoms): 286 to 8,227 s each on 4 vCPUs (AMD EPYC, AMD EPYC 9755, Intel Xeon).", "r²SCAN saddle search and single point, in our DFT code, 7 runs (155 atoms): 169 to 585 s each on 8 vCPUs (AMD EPYC, AMD EPYC 9755, Intel Xeon).", "a rough r²SCAN saddle and its descents, in our DFT code (155 atoms): 247 s on 4 vCPUs (AMD EPYC).", "single points in HSE06, DD-PBE0, HISS, with the search for lower states, in our DFT code, 10 runs (155 atoms): 36 to 49 s each on one H100.", "HSE06 saddle search and single point, in our DFT code, 5 runs (155 atoms): 25 to 40 s each on one H100.", "r²SCAN relaxation and single point, in our DFT code, 5 runs (155 atoms): 131 to 637 s each on 8 vCPUs (AMD EPYC, AMD EPYC 9755, Intel Xeon).", "HSE06 relaxation and single point, in our DFT code, 5 runs (155 atoms): 20 to 52 s each on one H100.", "the whole cell's rough r²SCAN force constants, by finite differences, in our DFT code, 10 runs (155 atoms): 139 to 183 s each on one H100.", "single points in r²SCAN, HSE06, DD-PBE0, HISS, with the search for lower states, in our DFT code, 6 runs (155 atoms): 42 to 53 s each on one H100."]}